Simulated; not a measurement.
{"formula": "GdVO3", "space_group": "Pc", "property": "spontaneous polarisation and its reversal", "method": {"name": "r²SCAN+U (U = 1 eV on V), by the Berry phase along a path from a relaxed non-polar structure, at 0 K", "program": "The DFT code, with our own scripts for that structure, the path, the branch and the barrier", "known_error": "In our tests on 22 ferroelectric phases, the polarisation at 0 K was typically 28% from the one measured at finite temperature and usually too high, by half or more in all five with barriers under 5 meV per atom. At worst it was 6.6 times the measured one in SrBi₂Ta₂O₉ and 3.5 times in Sn₂P₂S₆, or 1.9 and 2.3 times other published values, which we took up only after seeing those misses. No measurement tests the barrier or the field."}, "notes": ["The polarisation is the change from the reference, a non-polar structure halfway to the reversed crystal, on the one branch that the Berry phase follows over 6 points of a path from there to the crystal, which are interpolated and not relaxed. It is the charge that this route carries, and one that moves other atoms, or turns whole molecules, can give another size or the opposite sign.", "The components add as vectors along the cell's oblique axes, and so aren't projections.", "The shifts of the crystal's sites run from the reference to the crystal, and are measured from the mean of the O atoms.", "The reference is the top of the path. Another route could be easier.", "References were sought only in the cell of the crystal's magnetic order. An antipolar order that needs a larger cell wasn't tried, and could lie far lower, even below the crystal.", "The remaining notes are on the crystal's structure and ground state.", "In our tests on oxides, the gap in r²SCAN with a U missed measured ones by 0.5 eV on average, and was about as often too wide as too narrow.", "r²SCAN+U can choose the wrong magnetic order, or give one to a crystal that really has none.", "With a U, an order of the d orbitals can distort a crystal far more than it really does."], "caution": "Some of these results are doubtful; see the notes after them.", "structure": {"cell": {"a": 3.996, "b": 3.893, "c": 7.714, "beta": 90.51}, "sites": [["Gd", "2a", 0, 0.1117, 0], ["V", "2a", 0.4984, 0.4467, 0.2988], ["O", "2a", 0.4934, 0.4716, 0.0525], ["O", "2a", 0.4992, 0.0408, 0.815], ["O", "2a", 0.9974, 0.4175, 0.315]], "relaxed_in": "r²SCAN+U (U = 1 eV on V)", "starting_structure": "a calculated one from the Open Quantum Materials Database"}, "values": {"spontaneous_polarisation_μC_per_cm2": 57.3, "switching_barrier_upper_bound_meV_per_atom": 16.5, "polar_well_depth_upper_bound_meV_per_atom": null, "ideal_switching_field_upper_bound_MV_per_cm": null, "its_components_along_the_axes_μC_per_cm2": {"a": 1.9, "c": -57.3}, "quanta_between_branches_μC_per_cm2": {"a": 53.3, "c": 103}, "shifts_along_the_polarisation_Å": {"Gd": 0.47, "V": 0.09, "O1": 0.06, "O2": -0.03, "O3": -0.03}, "reference_band_gap_eV": 0.52, "reference_energy_above_the_crystal_meV_per_atom": null, "reference_structure": {"space_group": "P2/c", "cell": {"a": 3.835, "b": 3.92, "c": 7.839, "beta": 90.94}, "sites": [["Gd", "2e", 0, 0.1054, 0.25], ["V", "2b", 0.5, 0.5, 0], ["O", "2c", 0, 0.5, 0], ["O", "2d", 0.5, 0, 0], ["O", "2f", 0.5, 0.4559, 0.25]]}}, "ground_state": {"method": "r²SCAN+U", "program": "dft", "energy_above_hull_meV_per_atom": 196, "magnetic_order": "antiferromagnetic"}, "notes_on_the_results": {"notes": ["Those differ slightly, which adds to the error of any difference between the runs, and can by itself fail a check.", "Relaxed with its symmetry held, the reference came out 16.5 meV per atom above the crystal. It is given with its own axes, origin and order of sites.", "The ideal field, which is too unsure to be given as a value, came out as 10.3 MV/cm, from the path's steepest slope of the energy against the polarisation, with the whole crystal turning over at once. Real crystals switch at far lower fields, by moving the walls between domains, if they don't break down first.", "The path has a gap at every point that was calculated.", "With a U this crystal's electrons have several states, which weren't searched again in the reference. That could therefore lie lower, so its energy, the well's depth and the field aren't given as values. Where a reference slides back into the crystal, it is relaxed again from a symmetric filling of the orbitals, which can leave it tens of meV per atom too high.", "The remaining notes are on the crystal's structure and ground state.", "The crystal's structure is within 0.1 Å of space group Pmc2_1.", "The crystal's relaxation began in space group P4mm with 5 atoms in the primitive cell, and didn't keep that symmetry.", "The crystal lies 196 meV per atom above another structure of this formula, one from the Materials Project in space group Pnma."]}, "run_times": {"this_property": ["r²SCAN+U relaxation, 2 runs (20 atoms, spin-polarised): 69 s (72 k-points, 20 steps) and 2.0 min (192 k-points, 22 steps) on 16 vCPUs (AMD EPYC).", "r²SCAN+U single point (20 atoms, 192 k-points, spin-polarised): 25 s on 16 vCPUs (AMD EPYC).", "r²SCAN+U single point with band energies, 2 runs (20 atoms, 192 k-points, bands at 161 k-points, spin-polarised): 42 to 53 s each on 16 vCPUs (AMD EPYC).", "r²SCAN+U single point with band energies, 2 runs (20 atoms, 192 k-points, spin-polarised): 4.3 min (bands at 161 k-points) and 4.4 min (bands at 10 k-points) on 16 vCPUs (AMD EPYC).", "r²SCAN+U single point with Berry-phase polarisation, 4 runs (20 atoms, 100 k-points, spin-polarised): 2.0 to 7.8 min each on 16 vCPUs (AMD EPYC), summing to 20 min.", "r²SCAN+U single point with Berry-phase polarisation, with its SCF unconverged, 2 runs (20 atoms, 100 k-points, spin-polarised): 5.1 to 5.2 min each on 16 vCPUs (AMD EPYC).", "r²SCAN+U single point with Berry-phase polarisation, 2 runs (20 atoms, 100 k-points, spin-polarised): 18 to 48 s each on 16 vCPUs.", "Together these used 12 vCPU-hours."]}}